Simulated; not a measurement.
{"formula": "AgMn2S4", "space_group": "P2/m", "property": "orbital make-up of the electronic states", "method": {"name": "r²SCAN, with Löwdin's projections of the states", "program": "our DFT code", "known_error": "In our tests on 61 crystals, our DFT code and VASP agreed within 0.05 eV on a centre and 1 point on a share nine times in ten, but another choice of orbitals often changes a share by 10 to 60% of itself, and typically moves a centre by 0.1 eV, or by 0.3 for an early metal's d and 0.7 for a metal's p."}, "notes": ["Our DFT code projects the states on free atoms' orbitals, made orthogonal by Löwdin's method, and our own script averages over energy, so counts and shares are approximate.", "A shell's centre is the mean energy of the middle 80% of its filled states, over all its element's atoms, and its marks are the means around their 10% and 90% points. Its count includes its share of the bonds, so a formally empty shell has one too.", "Energies are from the Fermi level, and states are counted down to −12 eV, or −17 for S 3p. A shell may have gaps between its marks, so its centre is a mean and needn't be a level. Weight in a distant band can pull a mark far out, and the centre too.", "Densities of states are of both spins, and are converged to about 5%, except beside narrow peaks and in dips. Those at the Fermi level are averaged over about 0.1 eV, so beside a steep edge they take in its tail.", "The rest of the states lies in shells that aren't named, such as most elements' outer s, or in no orbital, as between the atoms. Most metals' empty p shells aren't projected on, so their neighbours' counts and shares take in part of that weight.", "The remaining notes are on the crystal's structure and ground state.", "Without a U, r²SCAN can turn an insulating sulfide or selenide with moments into a metal, as r²SCAN did GaV₄S₈ in our tests, though most such metals had no gap in HSE06 either.", "r²SCAN can give a metal moments that are too large, or that the real one lacks, and can choose the wrong order."], "values": {"filled_shells": {"Ag 4d": {"electrons_per_atom": 9.8, "centre_eV": -3.92, "lower_mark_eV": -5.3, "upper_mark_eV": -2.3}, "Mn 3d": {"electrons_per_atom": 5.2, "centre_eV": -3.86, "lower_mark_eV": -5.5, "upper_mark_eV": -2.1}, "S 3p": {"electrons_per_atom": 4.7, "centre_eV": -3.72, "lower_mark_eV": -5.9, "upper_mark_eV": -1.4}}, "states_at_the_fermi_level_per_eV_per_atom": 0.29, "mean_states_per_eV_per_atom_in_ranges_from_the_fermi_level": {"−1.5 to 0 eV": 0.29, "−0.3 to 0 eV": 0.2, "0 to 0.3 eV": 0.35, "0 to 1.5 eV": 0.6}, "shares_at_the_fermi_level_percent": {"S 3p": 57, "Mn 3d": 33, "Ag 4d": 3, "the rest": 6}, "states_at_the_fermi_level_per_eV_per_atom_of_its_element": {"Ag 4d": 0.058, "Mn 3d": 0.34, "S 3p": 0.29}}, "structure": {"cell": {"a": 6.068, "b": 3.459, "c": 6.624, "beta": 105.03}, "sites": [["Ag", "1b", 0, 0.5, 0], ["Mn", "1c", 0, 0, 0.5], ["Mn", "1h", 0.5, 0.5, 0.5], ["S", "2m", 0.2666, 0, 0.2928], ["S", "2n", 0.2127, 0.5, 0.7084]], "relaxed_in": "r²SCAN", "starting_structure": "a calculated one from the Alexandria database"}, "ground_state": {"method": "r²SCAN", "program": "our DFT code", "energy_above_hull_meV_per_atom": 17, "magnetic_order": "ferromagnetic"}, "notes_on_the_results": {"notes": ["Within 1.5 eV of the Fermi level the density of states, per eV and atom and averaged over about 0.1 eV, is highest (0.92) at +0.80 eV. It stays above half of that from +0.48 to +1.38 eV. Within 1.5 eV of the Fermi level it is lowest (0.15) at −0.50 eV.", "The remaining notes are on the crystal's structure and ground state.", "The crystal lies 17 meV per atom above another structure of this formula, one built by analogy with a form of AgCr₂S₄, in space group Fd-3m."]}, "run_times": {"this_property": ["Our DFT code, r²SCAN single point with density of states (14 atoms, 6×6×6 k-mesh, 11×11×11 k-mesh for the density of states, spin-polarised): 3.6 min on 16 vCPUs (AMD EPYC)."]}}